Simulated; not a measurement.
{"formula": "CsRbSnTe2Se", "space_group": "C2/m", "property": "orbital make-up of the electronic states", "method": {"name": "r²SCAN+rVV10, with Löwdin's projections of the states", "program": "our DFT code", "known_error": "In our tests on 61 crystals, our DFT code and VASP agreed within 0.05 eV on a centre and 1 point on a share nine times in ten, but another choice of orbitals often changes a share by 10 to 60% of itself, and typically moves a centre by 0.1 eV, or by 0.3 for an early metal's d and 0.7 for a metal's p."}, "notes": ["Our DFT code projects the states on free atoms' orbitals, made orthogonal by Löwdin's method, and our own script averages over energy, so counts and shares are approximate.", "A shell's centre is the mean energy of the middle 80% of its filled states, over all its element's atoms, and its marks are the means around their 10% and 90% points. Its count includes its share of the bonds, so a formally empty shell has one too.", "Energies are from the valence-band top, and states are counted down to −17 eV. A shell may have gaps between its marks, so its centre is a mean and needn't be a level. Weight in a distant band can pull a mark far out, and the centre too.", "The shares of the highest filled and the lowest empty state are means over any states that are degenerate with them. Those within 0.3 eV can differ, since a flatter band nearby can outweigh that state.", "The rest of the states lies in shells that aren't named, such as most elements' outer s, or in no orbital, as between the atoms. Most metals' empty p shells aren't projected on, so their neighbours' counts and shares take in part of that weight.", "The empty d shell of Cs isn't projected on, so the other atoms' shares take in part of that weight.", "The remaining notes are on the crystal's structure and ground state.", "Without spin–orbit coupling, a narrow gap in r²SCAN+rVV10 of a compound of Sb, Te, Hg or Tl can be too wide as well as too narrow."], "structure": {"cell": {"a": 15.038, "b": 7.795, "c": 10.573, "beta": 123.43}, "sites": [["Cs", "4i", 0.1638, 0, 0.7985], ["Rb", "4i", 0.3997, 0, 0.6213], ["Sn", "4i", 0.13, 0, 0.1966], ["Te", "4g", 0, 0.2658, 0], ["Te", "4i", 0.3208, 0, 0.2305], ["Se", "4i", 0.1265, 0, 0.4283]], "relaxed_in": "r²SCAN+rVV10", "starting_structure": "a calculated one from the Open Quantum Materials Database"}, "values": {"filled_shells": {"Cs 5p": {"electrons_per_atom": 6.0, "centre_eV": -8.07, "lower_mark_eV": -8.2, "upper_mark_eV": -8.0}, "Rb 4p": {"electrons_per_atom": 6.0, "centre_eV": -10.83, "lower_mark_eV": -11.0, "upper_mark_eV": -10.6}, "Sn 5s": {"electrons_per_atom": 1.3, "centre_eV": -7.72, "lower_mark_eV": -12.2, "upper_mark_eV": -5.9}, "Sn 5p": {"electrons_per_atom": 2.2, "centre_eV": null, "lower_mark_eV": null, "upper_mark_eV": -1.9}, "Te 5s": {"electrons_per_atom": 1.8, "centre_eV": -10.13, "lower_mark_eV": -11.4, "upper_mark_eV": -6.4}, "Te 5p": {"electrons_per_atom": 4.7, "centre_eV": -1.38, "lower_mark_eV": -4.0, "upper_mark_eV": -0.4}, "Se 4p": {"electrons_per_atom": 4.9, "centre_eV": -1.28, "lower_mark_eV": -3.6, "upper_mark_eV": -0.5}}, "shares_within_0.3_eV_of_the_valence_band_top_percent": {"Te 5p": 86, "Se 4p": 10, "Sn 5p": 1, "Te 5s": 1, "the rest": 3}, "shares_within_0.3_eV_of_the_conduction_band_bottom_percent": {"Te 5p": 41, "Sn 5s": 27, "Se 4p": 10, "Sn 5p": 9, "the rest": 13}, "shares_of_the_highest_filled_state_percent": {"Te 5p": 82, "Se 4p": 15, "Te 5s": 1, "Sn 5p": 1, "the rest": 2}, "shares_of_the_lowest_empty_state_percent": {"Te 5p": 36, "Sn 5s": 26, "Sn 5p": 11, "Se 4p": 8, "the rest": 18}}, "ground_state": {"method": "r²SCAN+rVV10", "program": "our DFT code", "energy_above_hull_meV_per_atom": 30, "magnetic_order": "none"}, "notes_on_the_results": {"notes": ["Part of Sn 5p lies far down, among the s bands, which pull its lower mark down to −11.0 eV, and can pull its centre too, which comes out at −4.21 eV, so neither is given as a value.", "The highest energy at which Cs 5p holds most of the states is −7.97 eV, and the next band begins 1.30 eV above that. The highest energy at which Rb 4p holds most of the states is −10.72 eV, and the next band begins 0.15 eV above that.", "These states are calculated without spin–orbit coupling, which would split Cs 5p, Rb 4p, Se 4p, Sn 5p and Te 5p."]}, "run_times": {"this_property": ["Our DFT code, r²SCAN+rVV10 single point with density of states (12 atoms, 4×4×4 k-mesh, 9×9×9 k-mesh for the density of states): 2.2 min on 16 vCPUs (Intel Xeon)."]}}